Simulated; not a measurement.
{"material": "amorphous Ta₆₀La₂₄Al₁₆ oxide", "family": "optical oxide films and glasses", "design": {"base": "Ta", "second": "La", "second_percent": 24, "third": "Al", "third_percent": 16, "fourth": null, "fourth_percent": 0}, "nominal_atomic_percent": {"Al": 5.16, "La": 7.74, "O": 67.74, "Ta": 19.35}, "method": "One cell of this glass, which learned potentials quenched from the melt and DFT then relaxed. One cell's values scatter about the glass's. Springs kept the hot anions from pairing. So fast a quench leaves more disorder than a real glass has, and the composition may really crystallise or unmix. VASP then calculated the cells in r²SCAN+rVV10 at one k-point, without spin. A cell counts as relaxed if no force is over 0.15 eV/Å. A learned potential proposes how the ions follow a strain or a field, and directions in which it slides are pinned. That can leave one cell's modulus a fifth too high. The moduli are Voigt's averages, an upper bound. Neighbours are counted within 1.32 times the cation's usual distance to its three nearest anions, and their means are over the cations. The mean bond length averages each kind of bond's median. The formation energy is from the elements' crystals and molecules, whose runs had their own cutoff and k-meshes, with no correction. The electrons' responses are plain r²SCAN's. The spectrum is of independent electrons on a finer mesh, with the empty bands raised by HSE06's shift. Tauc's line is fitted where α is 30,000 to 200,000 per cm, and no gap is given where it ends well below the cells' lowest transitions. The index is at 633 nm, from ε∞ in a finite field, with that spectrum's dispersion.", "check_against_measurements": {"summary": "Against measurements on dense films and bulk glasses of oxides and oxynitrides, this method's mean error, and its root-mean-square error in a change, were: density 1% low and 5% (45 cases); Young's modulus 18% low and 21% (29 cases); index 1% high and 3% (34 cases); dielectric constant κ 3% low and 37% (76 cases); Tauc gap 13% low and 23% (31 cases, and 1 with no value). Over amorphous materials of all sorts, they were 1% high and 2% for 50 bond lengths, and 1% high and 13% for 53 coordination numbers. No formation energy or thermal conductivity was compared.", "properties": {"density": {"bar": "met", "least_change_taken_as_resolved": "12%"}, "Young's modulus": {"bar": "missed, with an error in a change of 21% (23% among films), against a bar of 11% and 64% for predicting no change", "least_change_taken_as_resolved": "26%"}, "refractive index": {"bar": "missed, with an error in a change of 4.1% among films, against a bar of 3.5% and 19% for predicting no change", "least_change_taken_as_resolved": "7%"}, "dielectric constant κ": {"bar": "missed, with an error in a change of 37% (45% among films), against a bar of 15% and 90% for predicting no change", "least_change_taken_as_resolved": "57%"}, "Tauc gap": {"bar": "missed, with an error in a change of 23%, against a bar of 9% and 39% for predicting no change", "least_change_taken_as_resolved": "26%"}, "mean bond length": {"bar": "missed, with an error in a change of 2.7% among films, against a bar of 2% and 22% for predicting no change", "least_change_taken_as_resolved": "4%"}, "mean coordination number": {"bar": "missed, with an error in a change of 13% (15% among films), against a bar of 10% and 69% for predicting no change", "least_change_taken_as_resolved": "17%"}}}, "atoms_in_the_cell": {"Al": 6, "La": 7, "O": 67, "Ta": 19}, "density_g_per_cm3": 6.847, "youngs_modulus_gpa": 79.434, "mean_coordination": 5.906, "mean_bond_length_angstrom": 2.097, "formation_energy_ev_per_atom": -3.238, "bulk_modulus_gpa": 77.972, "shear_modulus_gpa": 29.858, "failures": [], "structure_from_the_learned_potential": {"cubic_cell_side_angstrom": 11.189, "positions_angstrom": {"Al": [[10.885, 10.903, 2.212], [6.885, 7.117, 3.254], [9.91, 9.744, 4.305], [2.74, 1.237, 10.263], [5.437, 5.722, 10.407], [10.817, 1.275, 11.188]], "La": [[9.963, 5.841, 4.591], [7.264, 8.698, 9.894], [10.281, 5.845, 9.99], [5.251, 0.897, 8.011], [4.47, 7.833, 6.098], [2.617, 10.895, 3.76], [4.181, 3.734, 2.115]], "O": [[7.742, 10.783, 8.813], [7.503, 2.837, 4.53], [5.765, 7.742, 2.111], [2.572, 0.438, 8.641], [0.882, 1.449, 6.528], [6.8, 8.351, 4.542], [4.629, 9.969, 4.965], [3.141, 5.008, 7.325], [8.616, 6.973, 2.928], [2.05, 3.798, 5.562], [0.556, 7.044, 7.433], [1.682, 1.873, 3.772], [8.591, 4.342, 10.198], [5.997, 4.431, 0.309], [2.647, 2.961, 10.626], [1.33, 10.146, 1.823], [2.113, 9.739, 6.985], [10.465, 10.602, 0.307], [0.07, 10.78, 3.966], [2.973, 9.2, 10.747], [3.715, 5.427, 10.301], [6.545, 7.925, 7.597], [4.071, 10.084, 1.986], [1.95, 8.624, 4.661], [3.759, 6.644, 4.283], [9.996, 1.773, 4.874], [0.222, 7.947, 0.261], [10.93, 3.864, 3.534], [1.306, 0.618, 10.966], [1.061, 4.729, 8.789], [10.945, 4.28, 6.3], [3.737, 1.467, 6.019], [8.518, 3.41, 1.595], [9.765, 9.367, 2.51], [8.589, 1.911, 7.211], [5.882, 9.904, 0.258], [10.907, 10.043, 6.739], [2.335, 4.993, 2.567], [8.845, 7.553, 0.123], [10.641, 1.466, 1.84], [9.007, 1.61, 10.802], [6.993, 2.196, 9.428], [4.378, 0.787, 10.649], [8.088, 5.209, 6.035], [8.495, 10.713, 4.734], [3.008, 7.592, 1.767], [8.771, 6.746, 8.483], [3.995, 1.464, 2.185], [0.225, 7.059, 2.885], [10.268, 8.23, 5.155], [11.099, 3.142, 0.015], [6.446, 1.822, 0.984], [5.712, 5.863, 6.174], [10.301, 5.457, 1.236], [4.638, 3.784, 4.463], [4.754, 9.885, 8.4], [6.565, 0.427, 5.904], [0.963, 9.686, 9.233], [10.589, 0.838, 8.907], [3.804, 2.85, 8.288], [6.546, 5.413, 3.535], [3.21, 7.642, 8.156], [5.425, 7.438, 10.706], [6.268, 5.398, 8.918], [6.354, 11.018, 2.869], [1.157, 6.344, 5.183], [5.782, 3.257, 6.64]], "Ta": [[5.229, 0.41, 1.163], [6.447, 4.41, 5.123], [8.27, 1.414, 5.443], [0.956, 9.677, 0.01], [3.025, 9.322, 8.78], [0.777, 0.066, 7.776], [1.256, 5.275, 6.805], [8.604, 1.172, 8.995], [4.52, 8.517, 0.99], [0.753, 8.45, 6.107], [7.476, 3.198, 11.13], [7.221, 6.211, 7.564], [6.407, 10.232, 4.5], [2.852, 4.204, 9.257], [10.359, 3.578, 1.67], [9.964, 7.58, 1.674], [0.549, 2.617, 4.93], [2.219, 6.7, 3.266], [3.886, 3.241, 6.218]]}}, "structure_relaxed_by_dft": {"cubic_cell_side_angstrom": 11.103, "positions_angstrom": {"Al": [[10.827, 10.846, 2.184], [6.824, 6.976, 3.181], [9.955, 9.678, 4.323], [2.809, 1.229, 10.232], [5.387, 5.676, 10.329], [10.743, 1.294, 11.021]], "La": [[9.925, 5.902, 4.715], [7.297, 8.618, 9.724], [10.202, 5.809, 9.882], [5.24, 0.855, 7.959], [4.435, 7.755, 5.964], [2.631, 10.86, 3.778], [4.092, 3.604, 2.032]], "O": [[7.653, 10.758, 8.738], [7.425, 2.73, 4.468], [5.747, 7.59, 1.994], [2.59, 0.369, 8.622], [0.794, 1.583, 6.556], [6.746, 8.197, 4.487], [4.644, 9.881, 4.882], [3.153, 4.967, 7.391], [8.57, 6.867, 2.928], [2.064, 3.816, 5.567], [0.199, 6.835, 7.359], [1.737, 1.956, 3.765], [8.491, 4.307, 10.1], [5.946, 4.473, 0.383], [2.783, 2.933, 10.717], [1.361, 10.069, 1.811], [2.037, 9.997, 6.807], [10.396, 10.546, 0.314], [0.15, 10.757, 3.939], [2.96, 9.108, 10.533], [3.648, 5.451, 10.307], [6.424, 7.788, 7.492], [4.082, 9.946, 1.941], [2.003, 8.585, 4.678], [3.855, 6.619, 4.101], [9.941, 1.751, 4.793], [0.247, 7.881, 0.257], [10.847, 3.93, 3.529], [1.347, 0.627, 10.888], [1.055, 4.66, 8.814], [10.875, 4.235, 6.248], [3.671, 1.394, 6.021], [8.482, 3.465, 1.643], [9.749, 9.291, 2.532], [8.575, 1.93, 7.18], [5.898, 9.802, 0.223], [10.763, 10.022, 6.748], [2.278, 4.938, 2.529], [8.785, 7.537, 0.136], [10.612, 1.509, 1.812], [8.864, 1.625, 10.83], [6.875, 2.217, 9.408], [4.443, 0.715, 10.514], [7.994, 5.117, 5.987], [8.489, 10.579, 4.729], [2.974, 7.501, 1.644], [8.554, 6.685, 8.502], [3.9, 1.344, 2.116], [0.264, 7.015, 2.923], [10.33, 8.192, 5.176], [11.034, 3.156, 11.06], [6.308, 1.911, 1.083], [5.592, 5.714, 6.102], [10.276, 5.46, 1.188], [4.574, 3.649, 4.424], [4.667, 9.663, 8.159], [6.55, 0.36, 5.881], [0.869, 9.638, 9.123], [10.506, 0.965, 9.023], [3.718, 2.753, 8.296], [6.486, 5.277, 3.439], [2.571, 7.784, 7.578], [5.4, 7.405, 10.477], [6.08, 5.204, 8.816], [6.398, 10.897, 2.811], [1.329, 6.366, 5.257], [5.743, 3.141, 6.616]], "Ta": [[5.24, 0.349, 1.165], [6.364, 4.289, 5.022], [8.243, 1.365, 5.427], [0.974, 9.61, 0.01], [2.9, 9.378, 8.587], [0.68, 0.155, 7.729], [1.25, 5.251, 6.846], [8.491, 1.25, 8.99], [4.517, 8.412, 0.891], [0.898, 8.382, 6.202], [7.409, 3.212, 0.033], [7.072, 6.058, 7.504], [6.44, 10.093, 4.447], [2.843, 4.164, 9.283], [10.338, 3.566, 1.655], [9.911, 7.493, 1.68], [0.532, 2.679, 4.886], [2.237, 6.655, 3.195], [3.839, 3.177, 6.226]]}}, "run_times": ["melt and quench on the learned potential PET-MAD-S 1.6 (with VASP's single points, to correct its pressure), 6 runs (99 to 100 atoms): 6,842 to 9,195 s each on 4 vCPUs (AMD EPYC).", "r²SCAN+rVV10 relaxation in VASP, 6 runs (99 to 100 atoms): 665 to 5,105 s each on 16 vCPUs (AMD EPYC).", "r²SCAN response to a field in VASP, 4 runs (99 to 100 atoms): 2,914 to 3,597 s each on 16 vCPUs (AMD EPYC).", "r²SCAN+rVV10 force constants in VASP, 4 runs (99 to 100 atoms): 870 to 1,198 s each on 16 vCPUs (AMD EPYC).", "r²SCAN+rVV10 elastic constants in VASP, 6 runs (99 to 100 atoms): 1,169 to 4,276 s each on 16 vCPUs (AMD EPYC, Intel Xeon).", "HSE06 levels in VASP, 4 runs (99 to 100 atoms): 320 to 437 s each on 16 vCPUs (AMD EPYC, Intel Xeon).", "r²SCAN optical spectrum in VASP, 4 runs (99 to 100 atoms): 879 to 1,413 s each on 16 vCPUs (AMD EPYC)."]}